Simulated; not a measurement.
{"material": "amorphous SiO₂/largely crystalline HfO₂ with an oxide layer of 50% Na and 50% Ti", "family": "dipole layers between amorphous silica and largely crystalline hafnia", "design": {"dopant": "Ti", "codopant": "Na", "share": 50}, "added_cations_1e14_per_cm2": {"Na": 3.63, "Ti": 3.63}, "method": "Learned potentials made this structure. NEP89 quenched the two films, and PET-MAD relaxed them, and then, with every mass set to 25 u, melted the middle of the stack at 5000 K, held it at 3200 K for 4.5 ps, cooled it to 1400 K in 9 ps and then to 100 K, and relaxed it. r²SCAN at 500 eV (PAW, Γ point, dipole correction) then relaxed it for up to 12 steps, towards 0.12 eV/Å. Atoms tagged 0 stayed where the potentials put them, and those tagged 2 moved as one body. The undoped stacks' and crystalline oxides' values were calculated beforehand in the DFT code, with the same PAW files. A threshold shift is the vacuum step of a blank, which is the same stack with a layer of HfO₂, less this stack's.", "check_against_measurements": "This method missed its check: for six elements, differences between mean shifts were 0.32 V off, where 0.25 was allowed and predicting no change gives 0.44. That supports a large change's direction, and not its size. The other quantities are unchecked. No measured shift was compared for Na. Measured with Ti alone, in other stacks: about +0.25 V for 1 nm of its oxide (Maeng et al., Applied Physics Letters 96, 082905, 2010).", "limits": "There is no silicon channel, gate metal or fixed charge, and the layer was put at the interface by hand. The potentials have no explicit long-range electrostatics. PET-MAD's energies favour large dipoles more than r²SCAN's do, so it probably exaggerates differences between layers. The slab's free faces can set its gap. The melt's height is fixed by an assumed volume for each oxide, which the added thickness mostly repeats.", "note": "This is one small glass. Its step scatters from glass to glass by 0.6 to 1.2 V, depending on the layer, so only the mean of many is a prediction. A state's shares are as the DFT code divides it among the atoms, and another division would give other shares.", "zero_of_the_shifts": "The blank only adds HfO₂ to HfO₂, which should shift nothing, yet its vacuum step lies 0.26 ± 0.05 V from that of the stack with no layer, for an unknown cause. So the zero of these shifts is unsure by about that much, and those from the blank were mostly more negative than the measured ones.", "threshold_shift_of_all_cells_V": {"mean": -0.97, "standard_error": 0.075, "cells": 127, "mean_from_the_stack_with_no_layer": -0.704}, "r2SCAN": {"vacuum_step_hafnia_less_silica_eV": -0.063, "slab_gap_eV": 3.177, "highest_filled_state_shares": {"O": 0.95, "Si": 0.0, "Hf": 0.05, "Ti": 0.0, "Na": 0.0}, "lowest_empty_state_shares": {"O": 0.19, "Si": 0.01, "Hf": 0.02, "Ti": 0.78, "Na": 0.0}, "threshold_shift_V": -1.365, "largest_force_left_eV_per_angstrom": 0.071, "dopants": {"Na": {"effective_coordination_number": 3.53, "oxygen_bond_angstrom": 2.378, "share_of_its_oxygens_on_Si": 0.43, "share_of_its_oxygens_on_Hf": 0.5}, "Ti": {"effective_coordination_number": 4.13, "oxygen_bond_angstrom": 1.862, "share_of_its_oxygens_on_Si": 0.47, "share_of_its_oxygens_on_Hf": 0.4}}, "Si_O_Si_bridges": 44, "oxygens_on_one_Si": 8, "O_O_bonds": 0}, "structure_from_the_learned_potentials": {"cell_angstrom": [10.5, 10.5, 29.0], "elements": "O Si Si Si O O O Si O O O Si Si O Si O Si Si Si O Si O O Si O O O Si Si O O O O O Si O O Si O O Si O O O O Si O O Si O O O O Si O Si O O O Si Si O O Si O O O O O O O O O O O O O O O Hf O O O Hf O O O Hf O O Hf O Hf O O O O Hf O O O Hf O O Hf O O Hf Hf Hf O O O Hf O Hf O O O O O Hf Hf Hf Hf O O O Hf Hf O O Hf O O O Hf Hf Hf O Hf O O O Ti O O Na O O O O Ti Na Na Ti O O Na Ti O O", "tags": "001111000001101110010001101001100011101001111100110101001111100011011110122121111112121212212111211222211221211221212212121221111222122211212221111111111111111111", "positions_angstrom": [[3.377, 3.662, 6.103], [4.443, 4.417, 7.087], [6.89, 6.172, 9.274], [1.587, 4.837, 12.81], [7.785, 6.682, 12.838], [1.729, 6.296, 12.016], [4.053, 10.207, 8.552], [3.452, 9.07, 7.549], [10.32, 10.194, 5.916], [0.429, 7.787, 7.2], [9.6, 4.135, 7.414], [3.241, 9.888, 12.526], [4.844, 0.374, 9.84], [0.727, 4.237, 5.459], [5.293, 9.272, 14.53], [5.174, 1.986, 9.77], [1.044, 7.697, 11.573], [1.226, 7.245, 8.548], [0.24, 4.218, 8.533], [4.864, 5.465, 16.076], [5.361, 7.169, 7.031], [0.87, 9.965, 8.371], [9.397, 2.346, 5.426], [8.45, 7.62, 11.708], [0.755, 1.397, 10.194], [4.699, 8.564, 6.644], [7.622, 1.348, 11.601], [9.644, 3.925, 5.827], [10.428, 0.563, 9.046], [1.939, 8.957, 12.109], [9.058, 10.496, 9.764], [4.219, 6.012, 6.964], [7.773, 5.666, 8.059], [6.551, 6.678, 6.039], [0.388, 2.75, 11.048], [4.14, 3.853, 11.217], [10.168, 3.726, 9.949], [0.819, 9.331, 6.871], [5.564, 5.434, 12.643], [2.749, 7.837, 8.386], [1.814, 3.294, 6.306], [7.85, 6.923, 10.343], [1.577, 3.612, 11.703], [0.437, 4.755, 13.856], [6.156, 0.018, 13.942], [4.501, 4.192, 12.738], [6.019, 4.172, 6.694], [0.948, 5.666, 8.644], [7.748, 10.469, 10.748], [6.345, 10.228, 9.946], [9.992, 1.498, 7.793], [10.007, 7.712, 12.129], [1.41, 1.772, 5.895], [4.988, 3.616, 9.883], [2.364, 9.515, 6.42], [7.235, 5.285, 6.549], [4.293, 8.82, 13.25], [5.191, 2.933, 13.446], [0.779, 7.819, 9.988], [8.322, 2.462, 12.597], [7.133, 5.212, 13.136], [4.112, 3.984, 8.611], [5.928, 7.349, 8.559], [10.37, 1.303, 6.212], [6.152, 4.826, 9.882], [9.892, 2.35, 12.25], [1.483, 3.366, 7.904], [7.858, 9.132, 11.702], [3.975, 10.437, 11.158], [7.799, 3.989, 12.286], [3.152, 4.711, 13.516], [8.346, 4.826, 5.433], [6.144, 7.935, 14.879], [3.333, 5.33, 21.757], [10.332, 0.079, 21.754], [8.632, 1.454, 19.942], [6.832, 7.858, 21.567], [1.62, 3.974, 19.607], [3.313, 4.197, 17.726], [3.311, 8.175, 19.516], [6.249, 7.043, 17.692], [1.514, 9.235, 19.7], [1.715, 0.204, 16.081], [10.333, 3.856, 23.142], [10.263, 1.538, 17.882], [8.581, 2.563, 23.514], [8.65, 3.952, 19.65], [1.582, 1.193, 22.036], [1.591, 1.447, 19.842], [5.082, 7.815, 23.522], [3.333, 3.855, 23.139], [3.302, 1.479, 17.791], [5.084, 1.192, 22.036], [10.242, 9.537, 17.895], [1.557, 6.713, 19.951], [5.176, 1.659, 15.93], [3.331, 2.604, 21.553], [8.568, 0.234, 18.342], [5.03, 1.421, 19.796], [1.586, 5.003, 23.573], [3.332, 0.077, 21.751], [8.582, 6.448, 22.054], [1.582, 2.562, 23.507], [2.614, 2.811, 15.41], [1.563, 5.517, 18.251], [8.583, 10.259, 23.57], [10.333, 5.332, 21.761], [6.768, 8.159, 19.376], [10.332, 9.112, 23.149], [1.503, 0.166, 18.164], [5.115, 6.721, 19.94], [5.082, 2.561, 23.508], [10.325, 2.608, 21.555], [8.733, 5.453, 18.169], [5.083, 5.002, 23.572], [10.304, 8.148, 19.444], [10.324, 7.859, 21.568], [8.58, 7.816, 23.529], [5.011, 3.945, 19.635], [6.831, 2.606, 21.554], [5.111, 9.285, 19.631], [8.582, 1.196, 22.039], [6.852, 2.952, 19.418], [5.085, 6.444, 22.05], [6.834, 3.855, 23.142], [8.526, 9.248, 19.741], [3.283, 6.763, 18.084], [6.86, 4.531, 17.986], [5.096, 0.218, 18.083], [3.333, 9.111, 23.146], [6.834, 5.331, 21.759], [1.584, 10.258, 23.567], [10.36, 2.855, 19.401], [5.081, 10.258, 23.568], [1.58, 7.816, 23.521], [8.584, 5.004, 23.574], [4.995, 5.48, 18.272], [3.323, 2.759, 19.378], [6.833, 9.11, 23.148], [10.36, 4.266, 17.761], [1.583, 6.445, 22.05], [6.833, 0.078, 21.754], [3.33, 7.856, 21.565], [8.488, 6.718, 19.753], [3.232, 4.504, 15.82], [4.381, 9.783, 15.751], [8.349, 6.394, 16.388], [2.995, 8.05, 16.225], [1.914, 5.643, 16.089], [10.461, 6.782, 17.962], [6.943, 1.586, 17.984], [2.985, 0.544, 13.606], [6.158, 1.762, 14.495], [0.144, 3.02, 15.535], [10.258, 6.342, 15.225], [6.622, 6.452, 15.875], [6.879, 9.611, 17.824], [3.285, 9.532, 18.012], [5.406, 7.589, 11.784], [3.134, 1.024, 15.473], [7.987, 2.148, 14.148], [7.097, 4.996, 14.699]]}, "structure_after_r2SCAN": {"cell_angstrom": [10.5, 10.5, 29.0], "elements": "O Si Si Si O O O Si O O O Si Si O Si O Si Si Si O Si O O Si O O O Si Si O O O O O Si O O Si O O Si O O O O Si O O Si O O O O Si O Si O O O Si Si O O Si O O O O O O O O O O O O O O O Hf O O O Hf O O O Hf O O Hf O Hf O O O O Hf O O O Hf O O Hf O O Hf Hf Hf O O O Hf O Hf O O O O O Hf Hf Hf Hf O O O Hf Hf O O Hf O O O Hf Hf Hf O Hf O O O Ti O O Na O O O O Ti Na Na Ti O O Na Ti O O", "tags": "001111000001101110010001101001100011101001111100110101001111100011011110122121111112121212212111211222211221211221212212121221111222122211212221111111111111111111", "positions_angstrom": [[3.377, 3.662, 6.103], [4.443, 4.417, 7.087], [6.88, 6.163, 9.275], [1.521, 4.834, 12.756], [7.724, 6.625, 12.826], [1.703, 6.278, 11.941], [4.053, 10.207, 8.552], [3.452, 9.07, 7.549], [10.32, 10.194, 5.916], [0.429, 7.787, 7.2], [9.6, 4.135, 7.414], [3.166, 9.904, 12.456], [4.843, 0.38, 9.834], [0.727, 4.237, 5.459], [5.15, 9.236, 14.495], [5.216, 1.982, 9.722], [0.999, 7.681, 11.543], [1.226, 7.245, 8.548], [0.24, 4.218, 8.533], [4.656, 5.377, 16.006], [5.361, 7.169, 7.031], [0.87, 9.965, 8.371], [9.397, 2.346, 5.426], [8.418, 7.575, 11.722], [0.735, 1.395, 10.196], [4.699, 8.564, 6.644], [7.581, 1.297, 11.602], [9.644, 3.925, 5.827], [10.428, 0.563, 9.046], [1.887, 8.954, 12.026], [9.046, 10.489, 9.753], [4.219, 6.012, 6.964], [7.773, 5.666, 8.059], [6.551, 6.678, 6.039], [0.33, 2.738, 11.046], [4.103, 3.803, 11.187], [10.132, 3.711, 9.926], [0.819, 9.331, 6.871], [5.496, 5.375, 12.624], [2.749, 7.837, 8.386], [1.814, 3.294, 6.306], [7.848, 6.893, 10.338], [1.535, 3.591, 11.67], [0.328, 4.776, 13.753], [6.078, -0.027, 13.987], [4.425, 4.138, 12.722], [6.019, 4.172, 6.694], [0.948, 5.666, 8.644], [7.734, 10.432, 10.74], [6.324, 10.197, 9.949], [9.992, 1.498, 7.793], [9.975, 7.669, 12.12], [1.41, 1.772, 5.895], [4.989, 3.6, 9.877], [2.364, 9.515, 6.42], [7.235, 5.285, 6.549], [4.228, 8.841, 13.148], [5.098, 2.869, 13.418], [0.721, 7.817, 9.96], [8.257, 2.416, 12.605], [7.059, 5.15, 13.13], [4.112, 3.984, 8.611], [5.928, 7.349, 8.559], [10.37, 1.303, 6.212], [6.142, 4.817, 9.872], [9.83, 2.33, 12.24], [1.483, 3.366, 7.904], [7.848, 9.094, 11.69], [3.916, 10.506, 11.121], [7.728, 3.937, 12.27], [3.064, 4.674, 13.469], [8.346, 4.826, 5.433], [5.956, 7.869, 14.823], [3.08, 5.236, 21.687], [10.079, -0.014, 21.684], [8.388, 1.371, 19.866], [6.579, 7.764, 21.496], [1.385, 3.878, 19.537], [3.09, 4.09, 17.662], [3.059, 8.075, 19.45], [6.002, 6.955, 17.628], [1.267, 9.145, 19.621], [1.487, 0.146, 15.998], [10.08, 3.762, 23.072], [10.026, 1.438, 17.81], [8.328, 2.469, 23.444], [8.421, 3.869, 19.584], [1.329, 1.099, 21.966], [1.353, 1.35, 19.757], [4.829, 7.721, 23.452], [3.08, 3.761, 23.069], [3.081, 1.382, 17.705], [4.831, 1.098, 21.966], [9.999, 9.432, 17.826], [1.313, 6.624, 19.877], [4.983, 1.616, 15.876], [3.078, 2.51, 21.483], [8.324, 0.132, 18.279], [4.78, 1.327, 19.738], [1.333, 4.909, 23.503], [3.079, -0.017, 21.68], [8.33, 6.354, 21.984], [1.329, 2.468, 23.437], [2.414, 2.744, 15.329], [1.329, 5.422, 18.19], [8.33, 10.165, 23.5], [10.08, 5.238, 21.691], [6.524, 8.068, 19.324], [10.079, 9.018, 23.079], [1.257, 0.063, 18.09], [4.878, 6.626, 19.868], [4.83, 2.468, 23.438], [10.072, 2.514, 21.485], [8.511, 5.357, 18.113], [4.83, 4.908, 23.502], [10.056, 8.053, 19.378], [10.071, 7.765, 21.497], [8.327, 7.722, 23.458], [4.771, 3.847, 19.569], [6.578, 2.512, 21.484], [4.859, 9.191, 19.581], [8.329, 1.102, 21.969], [6.621, 2.865, 19.353], [4.832, 6.35, 21.98], [6.581, 3.761, 23.072], [8.28, 9.164, 19.679], [3.052, 6.66, 18.022], [6.63, 4.442, 17.917], [4.857, 0.115, 18.058], [3.08, 9.017, 23.075], [6.582, 5.237, 21.688], [1.331, 10.164, 23.497], [10.121, 2.754, 19.33], [4.828, 10.164, 23.498], [1.327, 7.722, 23.45], [8.331, 4.91, 23.504], [4.762, 5.383, 18.22], [3.083, 2.66, 19.313], [6.58, 9.016, 23.078], [10.13, 4.164, 17.683], [1.33, 6.351, 21.98], [6.58, -0.016, 21.684], [3.077, 7.762, 21.495], [8.242, 6.633, 19.681], [3.027, 4.426, 15.783], [4.161, 9.724, 15.666], [8.132, 6.355, 16.359], [2.821, 7.934, 16.147], [1.7, 5.563, 16.037], [10.229, 6.682, 17.9], [6.699, 1.498, 17.924], [2.847, 0.53, 13.542], [6.047, 1.723, 14.516], [-0.007, 2.943, 15.474], [10.082, 6.258, 15.241], [6.418, 6.377, 15.845], [6.626, 9.514, 17.768], [3.045, 9.424, 17.934], [5.394, 7.507, 11.856], [2.929, 0.954, 15.433], [7.913, 2.1, 14.147], [6.975, 4.91, 14.682]]}, "run_times": ["melt and quench of 2 cells with the learned potential PET-MAD, 64 runs (162 atoms): 1,758 to 5,861 s each on 4 vCPUs (AMD EPYC, Intel Xeon).", "r²SCAN relaxation, 127 runs (162 atoms): 90 to 885 s each on 16 vCPUs (AMD EPYC, Intel Xeon).", "HSE06 single point, 4 runs (162 atoms): 445 to 780 s each on 16 vCPUs (AMD EPYC, Intel Xeon)."]}